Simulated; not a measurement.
{"formula": "CeAuAl", "space_group": "Pnma", "property": "electron–phonon coupling and superconductivity", "method": {"name": "An attempt at harmonic phonons and their coupling to the electrons by linear response in r²SCAN, without spin–orbit coupling, and then at the isotropic Eliashberg equations, with an assumed μ* of 0.13, the conventional value (arXiv:cond-mat/9604124), which we take at the phonons' root mean square energy", "program": "dft", "known_error": "In our tests on 39 superconductors it gave 0.3 to 5.5 times the measured transition temperature, and typically 1.3 times, on 20 its λ was typically 1.5 times the value inferred from experiment, and a few metals that hardly superconduct, or don't, got transitions of up to 12 K, but no crystal in those tests has f electrons among its bands."}, "notes": ["The remaining notes are on the crystal's structure and ground state.", "r²SCAN leaves the 4f electron of trivalent Ce at the Fermi level, which can make an insulator a metal. A partly filled 4f shell has several states in r²SCAN, and a calculation can end in one that is up to 0.1 eV per atom above the lowest.", "r²SCAN can give a metal moments that are too large, or that the real one lacks, and can choose the wrong order."], "caution": "Some of these results are doubtful; see the notes after them.", "values": {"electron_phonon_coupling_lambda": null, "superconducting_temperature_K": null}, "structure": {"cell": {"a": 7.574, "b": 4.596, "c": 7.733}, "sites": [["Ce", "4c", 0.0099, 0.25, 0.1954], ["Au", "4c", 0.2978, 0.25, 0.9084], ["Al", "4c", 0.172, 0.25, 0.5815]], "relaxed_in": "r²SCAN", "starting_structure": "a calculated one from the Materials Project"}, "ground_state": {"method": "r²SCAN", "program": "dft", "energy_above_hull_meV_per_atom": 0, "magnetic_order": "ferromagnetic", "kind_of_order_is_decided_in_this_method": false}, "notes_on_the_results": {"notes": ["No value is given. The ground state has moments, which a run in PBEsol didn't keep, and this calculation is of the crystal without them.", "It is a semimetal or a poor metal, with a plasma energy of 1.1 eV in r²SCAN, whose few carriers depend too much on the functional and the mesh. The run's numbers follow all the same. They may be far off.", "The DFT code relaxed the crystal again in r²SCAN, where its volume is 3.1% smaller. Linear response gave its harmonic phonons and their coupling to the electrons, on a mesh that stands for a supercell 12 Å wide. The electrons' smearing of 0.4 eV, with which the phonons were calculated, can hide a weak charge-density wave. For the sums over the Fermi surface, the phonons and their coupling were interpolated onto a much denser mesh.", "Coupling: λ = 0.09, with 0.96 states per eV per atom at r²SCAN's Fermi level. The phonons that couple have a logarithmic mean of 10.2 meV and a root mean square of 14.2 meV, so λ⟨ω²⟩ = 17 meV². That product goes inversely as the mass of the atoms that move, so it weighs light atoms most, and compares the strength of scattering only between crystals of like masses. The highest phonon is 35.1 meV.", "Phonons under 10.1 meV give half of λ. By wavevector, the 21% of the zone that couples most strongly gives half. The three lowest of the 36 branches give 19%. By the atoms that move, Ce gives 0.03, Au gives 0.04 and Al gives 0.02.", "Transition: the isotropic Eliashberg equations give none down to 0.1 K with an assumed repulsion of μ* = 0.13, or even 0.10.", "The coupling makes the electrons 1 + λ = 1.09 times as heavy, and with that their heat capacity over the temperature is γ = 7.41 mJ/(mol K²) per formula unit. The bands alone give a plasma energy of E = 1.1 eV and a Fermi speed of v = 0.10 × 10⁶ m/s, in the mean over directions. With no isotropic transition, no gap, penetration depth or coherence length is given.", "With an eighth of the points on the mesh for the Fermi surface, λ comes out 5% higher. The density of states on the mesh for the Fermi surface is 7% below the converged one, so λ is probably about as much too low. The figure that is given for the states at the Fermi level is the converged one, and not the mesh's. The phonons' own mesh wasn't refined. At q = (0, 0, 0.5), q = (0, 0.5, 0.5), q = (0.5, 0, 0.5) and q = (0.5, 0.5, 0.5) in the reciprocal axes of the cell that is given, where a distortion would double the primitive cell, the phonons are merely interpolated, so an instability there could be missed.", "r²SCAN treats the f electrons of Ce as ordinary band electrons, which is wrong where they are nearly localised. Their repulsion, which is left out, makes them heavier, and can break pairs or bind them without phonons, so the real heat capacity and transition may be quite different. Spin–orbit coupling is left out, which may matter with Ce and Au.", "The remaining notes are on the crystal's structure and ground state.", "Learned potentials relaxed some other structures of this formula and put them higher, and DFT didn't calculate them, so one may still be lower.", "The magnetic order is undecided, since the lowest states are too close to rank with confidence."]}, "run_times": {"this_property": ["r²SCAN single point (12 atoms, 45 k-points): 12 s on 4 vCPUs (Intel Xeon).", "r²SCAN single point (12 atoms, 350 k-points): 18 s on 16 vCPUs (Intel Xeon).", "r²SCAN relaxation (12 atoms, 144 k-points, 5 steps): 20 s on 16 vCPUs (Intel Xeon).", "r²SCAN DFPT electron–phonon coupling with its ground state, Boltzmann resistivity and Eliashberg equations (12 atoms, 216 k-points, 8-point q-mesh, 4,096-point fine k- and q-mesh): 4.6 h on 60 vCPUs (Intel Xeon).", "Together these used 278 vCPU-hours."]}}